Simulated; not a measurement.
{"formula": "VCrB4", "space_group": "P6/mmm", "property": "relaxed structure and formation energy", "method": {"name": "r²SCAN", "program": "dft", "known_error": "On magnetic metals in our tests, it missed measured formation enthalpies by 0.08 eV per atom and volumes by 2% on average. Its competing phases and elements may have used one too. Put on one zero, their energies agreed within 0.13 meV per atom in nine of ten, but about one magnetic run in fifty ended in another state."}, "notes": ["A learned potential took the relaxation's first steps, and DFT finished it. No distortion of lower symmetry was looked for, except any that an order of spins or orbitals brings, so the crystal may be unstable against one.", "The hull is built from a list of measured and predicted phases of these elements, in the same method. Most of those were relaxed by a learned potential and then loosely by DFT, which in a few left the potential's cell as it was.", "In our tests the cohesive energies of 22 transition metals missed by 0.4 eV per atom on average, and a compound carries its elements' errors in proportion.", "The states at the Fermi level are averaged over about 0.1 eV.", "The formation energy is relative to bcc V, antiferromagnetic bcc Cr and α-rhombohedral B.", "Our list of phases has no other structure of this formula, so none was compared.", "The relaxed crystal is itself among the listed phases, one from the Materials Project.", "r²SCAN puts the magnetic metals Cr, Fe and Co too low in energy beside many of their compounds, so one that has been made can seem unstable, most of all where that element is among its competing phases. In our tests, the formation energies of CoSb, Co₂P, Zr₂Co, HfCo₂, FeGe, FeSi and Cr₃Si lay about 0.1 to 0.2 eV per atom above measured ones, but those of Pt's alloys with Cr or Fe (CrPt₃, FePt, FePt₃ and Fe₃Pt) lay about as far below.", "r²SCAN can give a metal moments that are too large, or that the real one lacks, and can choose the wrong order."], "structure": {"cell": {"a": 2.981, "c": 6.129}, "sites": [["V", "1a", 0, 0, 0], ["Cr", "1b", 0, 0, 0.5], ["B", "4h", "1/3", "2/3", 0.2496]], "relaxed_in": "r²SCAN", "before_relaxation": {"source": "a calculated one from the Materials Project", "space_group": "P6/mmm", "cell": {"a": 2.997, "c": 5.935}, "sites": [["V", "1a", 0, 0, 0], ["Cr", "1b", 0, 0, 0.5], ["B", "4h", "1/3", "2/3", 0.2532]]}}, "values": {"formation_energy_eV_per_atom": -0.563, "energy_above_hull_meV_per_atom": 0, "cohesive_energy_eV_per_atom": 6.05, "band_gap_eV": 0.0, "states_at_fermi_level_per_eV_per_atom": 0.32, "unenhanced_sommerfeld_coefficient_mJ_per_K2_per_mol_of_atoms": 0.76, "density_g_per_cm3": 5.15, "volume_Å3_per_atom": 7.86, "magnetic_order": "antiferromagnetic", "kind_of_order_is_decided_in_this_method": true, "net_moment_μB_per_formula_unit": 0.0, "dimensions_of_bonding": 3, "is_polar": false, "nearest_neighbours_Å": {"B–B": 1.72, "V–B": 2.3, "Cr–B": 2.31}, "neighbours": {"V": "12 B at 2.30 Å, 6 V at 2.98 Å and 2 Cr at 3.06 Å", "Cr": "12 B at 2.31 Å, 6 Cr at 2.98 Å and 2 V at 3.06 Å", "B": "3 B at 1.72 Å, 3 V at 2.30 Å and 3 Cr at 2.31 Å"}, "lowest_mixture_of_other_formulas": [{"formula": "CrB2", "space_group": "P6/mmm", "share_of_atoms": 0.5, "formation_energy_eV_per_atom": -0.351, "structure_is_from": "the Materials Project"}, {"formula": "VB2", "space_group": "P6/mmm", "share_of_atoms": 0.5, "formation_energy_eV_per_atom": -0.774, "structure_is_from": "the Materials Project"}], "energy_above_that_mixture_meV_per_atom": 0}, "run_times": {"relaxation_and_ground_state": ["The learned potential PET-OMat, first guess at the structure, which DFT may not use (6 atoms): 11 s on 4 vCPUs (AMD EPYC).", "r²SCAN single point, 8 runs: from 5 s (6 atoms, 256 k-points, spin-polarised) to 21 s (12 atoms, 432 k-points, spin-polarised, light settings) on 4 vCPUs (AMD EPYC), summing to 79 s.", "r²SCAN single point, 4 runs (spin-polarised): from 10 s (24 atoms, 216 k-points, light settings) to 12 s (24 atoms, 288 k-points, light settings) on 16 vCPUs (AMD EPYC), summing to 44 s.", "r²SCAN relaxation (6 atoms, 1,029 k-points, spin-polarised, 7 steps): 17 s on 4 vCPUs (AMD EPYC).", "r²SCAN relaxation, 3 runs (spin-polarised): from 10 s (12 atoms, 441 k-points, 7 steps) to 18 s (12 atoms, 405 k-points, 7 steps) on 16 vCPUs (AMD EPYC), summing to 39 s.", "r²SCAN single point with band energies (12 atoms, 1,156 k-points, bands at 216 k-points, spin-polarised): 14 s on 16 vCPUs (AMD EPYC).", "Together these used 33 vCPU-minutes."]}}